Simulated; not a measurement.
{"formula": "RbCeTe2", "space_group": "R-3m", "property": "Bader charges", "method": {"name": "r²SCAN+rVV10, with Bader's analysis of the density", "program": "our DFT code", "known_error": "In our tests on over 100 crystals, our DFT code's and VASP's mean charges of an element differed by 0.01 e in the median, and by about 0.3 e at most, in perchlorates, where our DFT code's match a calculation with all the electrons."}, "notes": ["A Bader charge is not an oxidation state: in a salt it's usually smaller, and in an alloy it also counts how the atoms share the space.", "Our own script averages the atoms' charges, and gives any maximum of the density on a bond between two like atoms of a non-metal or metalloid to those atoms.", "The values leave out spin–orbit coupling.", "The remaining notes are on the crystal's structure and ground state.", "r²SCAN leaves the 4f electron of trivalent Ce at the Fermi level, which can make an insulator a metal. A partly filled 4f shell has several states in r²SCAN, and a calculation can end in one that is up to 0.1 eV per atom above the lowest.", "r²SCAN+rVV10 can choose the wrong magnetic order, or give one to a crystal that really has none."], "caution": "The crystal's structure or ground state is in some doubt; see the notes after the results.", "structure": {"cell": {"a": 4.672, "c": 25.226}, "sites": [["Rb", "3a", 0, 0, 0], ["Ce", "3b", 0, 0, 0.5], ["Te", "6c", 0, 0, 0.236]], "relaxed_in": "r²SCAN+rVV10", "starting_structure": "a measured one from the Crystallography Open Database"}, "values": {"mean_charges_e": {"Rb": 0.78, "Ce": 1.73, "Te": -1.25}, "mean_basin_volumes_Å3": {"Rb": 30.1, "Ce": 23.2, "Te": 52.8}}, "ground_state": {"method": "r²SCAN+rVV10", "program": "our DFT code", "energy_above_hull_meV_per_atom": 0, "magnetic_order": "antiferromagnetic"}, "notes_on_the_results": {"notes": ["The remaining notes are on the crystal's structure and ground state.", "Beside the open 4f shell of trivalent Ce, the gap in r²SCAN+rVV10 usually opens at the 4f levels, and one of this size was typically a third of HSE06's in our tests."]}, "run_times": {"this_property": ["Our DFT code, r²SCAN+rVV10 single point with Bader charges (8 atoms, 128 k-points, spin-polarised): 41 s on 16 vCPUs (AMD EPYC)."]}}